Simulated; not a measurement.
{"defect": "a vacancy of Si", "place": "5.8 Å into the 4H-SiC from interface 1, the Si face, (0001), of 4H-SiC under nitrided SiO₂", "stack": "nitrided SiO₂ on the polar faces of 4H-SiC", "series": ["the Si vacancy in a stack of nitrided SiO₂ on the polar faces of 4H-SiC, by its depth at interface 1, the Si face, (0001), of 4H-SiC under nitrided SiO₂"], "model": "The clean cell has 283 atoms and is 11.1 × 11.1 Å in the plane. It repeats 15 Å of 4H-SiC and 12 Å of amorphous SiO₂, with no vacuum. In the plane the 4H-SiC has r²SCAN's lattice constant (a = 3.078 Å). The film is one small, fully bonded network of about 2.3 g/cm³, which stands in for the glass. It has five N atoms near interface 1, but its band edges and permittivity are taken as the pure oxide's. Interface 1 has six Si–O and five Si–N bonds to the film, with one C adatom on three Si. Interface 2 has three C–Si and three C–O bonds to the film, with eight threefold N atoms in place of C. The cell is one of 48 networks that were annealed by switching bonds under a model of springs, with three H atoms on chosen sorts of site. The learned potential PET-MAD relaxed the lowest, and r²SCAN chose among eight for a low energy, a clean gap, a small field in the channel and a usual density. The cell was aged until 47 anneals and pushes with PET-MAD proposed nothing that r²SCAN put 0.01 eV lower. r²SCAN then relaxed its atoms and its period. A real interface has many local structures, and this is only one.", "method": "Plane-wave PAW DFT in our DFT code, with waves that fade out about a cutoff of 510 eV and end at 561, the one k-point (¼, ¼, ¼) and 0.01 eV of Gaussian smearing. The meta-GGA r²SCAN and the screened hybrid HSE06 each relaxed all the atoms, at a fixed lattice. The learned potential PET-MAD, which knows no charge, relaxed 78 starts near this site and proposed 25 forms. Rough neutral single points, and then the relaxed states' orbitals, suggested which charges could be stable with the Fermi level between about -0.2 and 3.4 eV on HSE06's scale below. No charge past ±4 was tried, nor past ±2 in a cell that differs from the clean one only by an O atom or an added H. r²SCAN relaxed the likeliest forms, and some that were built by rule, with the charge +4, +3, +2, +1, 0, −1, −2, −3 or −4. In each charge that it held, it also relaxed any new form among the lowest two that another learned potential found from those forms and 32 or more distortions. That search had two rounds, whose starts and forms are counted together, repeats included. The second had more and other distortions, and handed up to twice as many forms to r²SCAN. HSE06 relaxed the lowest of them and further starts, with the charge +2, +1, 0, −1, −2, −3 or −4. Each charge's lowest state was then solved again, in every functional, with a free spin and a search for lower electronic states. A charge counts only if it stays at the defect. Its periodic images are removed by this study's own solution of Komsa and Pasquarello's model, with a Gaussian charge and a fitted dipole between layers of calculated permittivity, lined up at the far atoms. As a check, HSE06 relaxed each state again in a cell of twice the area, without that search. A layer's band edges are calculated apart, in the same functional on a k-mesh, and lined up by the potential at its inner atoms. They are the bulk material's, and lack a thin layer's confinement, though a monolayer's are those of the lone sheet. A crystal's have r²SCAN's shift from spin–orbit coupling, which nothing else has, and a glass's lie in the tails of its bands. No energy has vibrations or temperature.", "known_errors": "Against 10 measured levels of dangling bonds at Si and SiC under SiO₂, HSE06 was 0.58 eV off on average (28% of the gap). That failed our check, as it did no better between like cases than predicting no change. On Si its +1/0 levels were on average 0.31 eV too low (28%), and its 0/−1 levels 0.13 eV too high (12%). On SiC those of a C adatom over a second-layer C, which may not be the measured centre, were 2.01 eV too high (62%). On the hollow site, which was tried afterwards, its +1/0 level was 0.43 eV too low (13%), and its 0/−1 level 0.92 eV too high (28%). Against 46 measured levels of main-group defects in bulk crystals, placed in the middle of such stacks' channels, HSE06 gave a value for 43, and was 0.13 eV off on average (7% of the gap). That missed our marks, but beat predicting no change between like cases. Against 24 measured levels of transition metals placed likewise, HSE06 was 0.18 eV off on average (13% of the gap). That passed our check. Against 9 measured levels in insulators, which are less surely assigned, HSE06 gave a value for 7, and was 0.54 eV off on average (8% of the insulator's calculated gap), mostly too low. That missed our marks, but beat predicting no change between like cases. Against 36 measured valence offsets at insulators, HSE06 was 0.73 eV off on average (36% of their size), mostly too low. That missed our marks, but beat predicting no change between like cases. HSE06's isotropic hyperfine couplings were a median of 22% from 9 measured ones. That missed our marks, but beat predicting no change between like cases. A 4×4 k-mesh moved r²SCAN's formation energies of seven defects by up to 0.03 eV (about 1%) in a stack on Si that is 12 Å wide, and a Si vacancy's by 0.18 eV (about 5%) in one of 11 Å. The search for forms had one round unless the method says two, and it can miss a lower one, above all in a glass. After one round, a harder search put some charge over 0.1 eV lower in r²SCAN in 18 of 70 random defects, by 0.55 eV on average (19% of those formation energies) and up to 1.3. After two, a third round did so in 8 of 50 others, by 0.47 eV on average (23% of those formation energies) and up to 1.0. A state with fewer than two unpaired electrons had our DFT code's light search for lower electronic states, and its standard one lowered none of 180 such states. In 139 defects, VASP's r²SCAN levels on the same structures differed by 0.02 eV on average (0.8% of the first layer's HSE06 gap).", "notes": ["In HSE06's charge +2, +1 and 0 a neighbouring C has moved into the vacant site and left its own, which makes another defect. So a level between such a charge and another joins two different defects.", "In HSE06 these atoms have left their sites in the clean stack, by up to 3.0 Å: in charge +1, C92. The energies and levels of such a charge include that rearrangement.", "At a level outside the gap of 4H-SiC, one of the two charges would in time give its carrier to those bands. It stays at the defect here, since this thin cell's gap is wider or its own atoms hold it."], "conventions": "Edges, levels and orbitals count from each functional's own valence edge of 4H-SiC, where that layer comes nearest to the defect. A formation energy has the Fermi level there, and exchanges atoms with Si. A solid element has its r²SCAN structure, a dense k-mesh, and no spin unless it's Cr, Mn, Fe, Co or Ni. Atoms keep their numbers in the clean stack. The near atoms' places count from the defect's centre, with z across the layers. Each is at its periodic image nearest that, so a bond may cross the cell's edge. An IAO charge is an atom's charge in our DFT code's intrinsic atomic orbitals. A distortion includes any shift of whole layers against each other, which so small a cell can exaggerate.", "the_site_in_the_clean_stack_in_HSE06": {"atoms": [{"atom": "Si107", "bonds_angstrom": ["C 1.859", "C 1.873", "C 1.874", "C 1.904"], "bond_angles_degrees": [108.3, 108.6, 108.6, 109.5, 109.9, 111.9], "iao_charge": 1.06}], "distances_between_its_neighbours_angstrom": [3.03, 3.03, 3.06, 3.09, 3.09, 3.1]}, "band_edges_eV": {"HSE06": {"4H-SiC": {"valence": 0.0, "conduction": 3.13}, "amorphous SiO₂": {"valence": -2.49, "conduction": 4.98}}, "HISS": {"4H-SiC": {"valence": 0.0, "conduction": 3.67}, "amorphous SiO₂": {"valence": -2.87, "conduction": 5.67}}, "TASK": {"4H-SiC": {"valence": 0.0, "conduction": 2.96}, "amorphous SiO₂": {"valence": -2.31, "conduction": 6.19}}, "r²SCAN": {"4H-SiC": {"valence": 0.0, "conduction": 2.6}, "amorphous SiO₂": {"valence": -2.06, "conduction": 4.3}}, "G₀W₀ from HSE06, in the bulk crystal, on HSE06's scale, with no like correction to the defect's levels": {"known_error": "G₀W₀'s edges aren't shown to be better than the hybrids'. It has no vertex terms or vibrations, its gap of Si is 1.41 eV, or 26% over the 1.12 measured at room temperature, and a start from r²SCAN made seven crystals' gaps 6 to 15% narrower.", "4H-SiC": {"valence": -0.68, "conduction": 3.01}}}, "lowest held charges as the Fermi level rises through the gap of 4H-SiC": {"HSE06": ["+2", "+1", "0", "−1", "−2"], "HISS": ["+2", "+1", "−1", "−2"], "TASK": ["+2", "+1", "−1", "−2", "−3"], "r²SCAN": ["+2", "+1", "−1", "−2"]}, "charge_transition_levels": [{"charges": "+2/+1", "eV": {"HSE06": 1.34, "HISS": 1.52, "TASK": 1.1, "r²SCAN": 0.97}, "against 4H-SiC": {"in the gap": ["HSE06", "HISS", "TASK", "r²SCAN"]}, "in_HSE06": {"both_charges_can_be_the_lowest": true, "mass_weighted_distortion_angstrom_root_u": 0.8, "from the edges of 4H-SiC, eV": {"over_valence": 1.34, "under_conduction": 1.79}, "from the edges of amorphous SiO₂, eV": {"over_valence": 3.84, "under_conduction": 3.64}, "at the fixed atoms of charge +2": {"vertical_level_eV": 1.7, "relaxation_energy_eV": 0.35}, "at the fixed atoms of charge +1": {"vertical_level_eV": 0.99, "relaxation_energy_eV": 0.35}, "eV in a cell of twice the area": 1.34}}, {"charges": "+1/0", "eV": {"HSE06": 1.96, "HISS": 2.27, "TASK": 1.74, "r²SCAN": 1.57}, "against 4H-SiC": {"in the gap": ["HSE06", "HISS", "TASK", "r²SCAN"]}, "in_HSE06": {"both_charges_can_be_the_lowest": true, "mass_weighted_distortion_angstrom_root_u": 1.8, "from the edges of 4H-SiC, eV": {"over_valence": 1.96, "under_conduction": 1.17}, "from the edges of amorphous SiO₂, eV": {"over_valence": 4.45, "under_conduction": 3.02}, "at the fixed atoms of charge +1": {"vertical_level_eV": 2.48, "relaxation_energy_eV": 0.52}, "at the fixed atoms of charge 0": {"vertical_level_eV": 1.44, "relaxation_energy_eV": 0.53}, "eV in a cell of twice the area": 1.99}}, {"charges": "+1/−1", "eV": {"HSE06": 2.03, "HISS": 2.26, "TASK": 1.42, "r²SCAN": 1.54}, "against 4H-SiC": {"in the gap": ["HSE06", "HISS", "TASK", "r²SCAN"]}}, {"charges": "0/−1", "eV": {"HSE06": 2.09, "HISS": 2.25, "TASK": 1.1, "r²SCAN": 1.52}, "against 4H-SiC": {"in the gap": ["HSE06", "HISS", "TASK", "r²SCAN"]}, "in_HSE06": {"both_charges_can_be_the_lowest": true, "mass_weighted_distortion_angstrom_root_u": 10.9, "note": "The two charges differ in their bonds, so the distortion and any relaxation energy include that rebonding, which may have a barrier.", "from the edges of 4H-SiC, eV": {"over_valence": 2.09, "under_conduction": 1.04}, "from the edges of amorphous SiO₂, eV": {"over_valence": 4.59, "under_conduction": 2.89}, "at the fixed atoms of charge 0": {"vertical_level_eV": 2.99, "relaxation_energy_eV": 0.89}, "at the fixed atoms of charge −1": {"vertical_level_eV": 1.21, "relaxation_energy_eV": 0.88}, "eV in a cell of twice the area": 2.1}}, {"charges": "−1/−2", "eV": {"HSE06": 2.3, "HISS": 2.72, "TASK": 1.95, "r²SCAN": 1.96}, "against 4H-SiC": {"in the gap": ["HSE06", "HISS", "TASK", "r²SCAN"]}, "in_HSE06": {"both_charges_can_be_the_lowest": true, "mass_weighted_distortion_angstrom_root_u": 1.0, "from the edges of 4H-SiC, eV": {"over_valence": 2.3, "under_conduction": 0.83}, "from the edges of amorphous SiO₂, eV": {"over_valence": 4.79, "under_conduction": 2.68}, "at the fixed atoms of charge −1": {"vertical_level_eV": 2.72, "relaxation_energy_eV": 0.42}, "at the fixed atoms of charge −2": {"vertical_level_eV": 1.95, "relaxation_energy_eV": 0.35}, "eV in a cell of twice the area": 2.34}}, {"charges": "−2/−3", "eV": {"HSE06": 3.45, "HISS": 3.77, "TASK": 2.85, "r²SCAN": 2.73}, "against 4H-SiC": {"over the conduction edge": ["HSE06", "HISS", "r²SCAN"], "in the gap": ["TASK"]}, "in_HSE06": {"both_charges_can_be_the_lowest": true, "mass_weighted_distortion_angstrom_root_u": 5.5, "note": "The two charges differ in their bonds, so the distortion and any relaxation energy include that rebonding, which may have a barrier.", "from the edges of 4H-SiC, eV": {"over_valence": 3.45, "under_conduction": -0.32}, "from the edges of amorphous SiO₂, eV": {"over_valence": 5.95, "under_conduction": 1.53}, "at the fixed atoms of charge −3": {"vertical_level_eV": 2.49, "relaxation_energy_eV": 0.96}, "eV in a cell of twice the area": 3.41}}], "U = E(q+1) + E(q−1) − 2E(q), in eV, by q": {"+1": {"HSE06": 0.62, "HISS": 0.75, "TASK": 0.65, "r²SCAN": 0.6}, "0": {"HSE06": 0.13, "HISS": -0.03, "TASK": -0.65, "r²SCAN": -0.05}, "−1": {"HSE06": 0.21, "HISS": 0.48, "TASK": 0.86, "r²SCAN": 0.44}, "−2": {"HSE06": 1.15, "HISS": 1.04, "TASK": 0.9, "r²SCAN": 0.77}, "−3": {"r²SCAN": 0.35}}, "charge_states": [{"charge": "+2", "formation_energy_eV": {"HSE06": 3.39, "HISS": 3.4, "r²SCAN": 4.15}, "in_HSE06": {"net_spin_moment_mu_B": 0, "atoms": [{"atom": "C122", "bonds_angstrom": {"C92": 1.497, "Si137": 1.947, "Si139": 1.955, "Si136": 1.975}, "bond_angles_degrees": [103.6, 103.6, 104.0, 112.2, 113.0, 118.9], "iao_charge": -0.73, "iao_charge_in_the_clean_stack": -1.08}, {"atom": "C91", "bonds_angstrom": {"C92": 1.509, "Si76": 1.95, "Si106": 1.966, "Si116": 1.978}, "bond_angles_degrees": [98.9, 103.3, 103.5, 106.3, 121.1, 121.3], "iao_charge": -0.72, "iao_charge_in_the_clean_stack": -1.06}, {"atom": "C94", "bonds_angstrom": {"C92": 1.508, "Si79": 1.944, "Si110": 1.978, "Si112": 1.981}, "bond_angles_degrees": [99.1, 103.7, 103.8, 105.4, 120.5, 121.7], "iao_charge": -0.72, "iao_charge_in_the_clean_stack": -1.06}, {"atom": "C92", "bonds_angstrom": {"C122": 1.497, "C94": 1.508, "C91": 1.509}, "bond_angles_degrees": [117.9, 118.6, 122.0], "iao_charge": 0.17, "iao_charge_in_the_clean_stack": -1.06}, {"atom": "Si77", "bonds_angstrom": {"C73": 1.848, "C61": 1.873, "C63": 1.874}, "bond_angles_degrees": [108.8, 112.2, 112.5], "iao_charge": 0.84, "iao_charge_in_the_clean_stack": 1.07}, {"atom": "Si108", "bonds_angstrom": {"C123": 1.822, "C93": 1.829, "C95": 1.839}, "bond_angles_degrees": [108.5, 113.0, 117.1], "iao_charge": 0.92, "iao_charge_in_the_clean_stack": 1.06}, {"atom": "Si118", "bonds_angstrom": {"C133": 1.825, "C100": 1.836, "C99": 1.85}, "bond_angles_degrees": [107.1, 111.1, 116.5], "iao_charge": 0.87, "iao_charge_in_the_clean_stack": 1.06}], "distances_across_the_defect_angstrom": {"C122–C92": 1.5, "C94–C92": 1.51, "C91–C92": 1.51, "C122–C94": 2.57, "C122–C91": 2.59, "C91–C94": 2.64}, "new_bonds_angstrom": {"C91–C92": 1.51, "C92–C94": 1.51, "C92–C122": 1.5}, "broken_bonds_angstrom": {"Si77–C92": 3.55, "C92–Si108": 3.7, "C92–Si118": 3.66}, "largest_move_of_a_host_atom_angstrom": {"within 5 Å": 2.41, "beyond": 0.11}, "localised_orbitals": [{"eV": 1.62, "spin": "both", "filling": 0.0, "share_on_the_near_atoms": 0.76, "largest_shares": {"C92": 0.33, "C94": 0.06, "C91": 0.06}}, {"eV": 1.99, "spin": "both", "filling": 0.0, "share_on_the_near_atoms": 0.53, "largest_shares": {"Si108": 0.23, "Si118": 0.16, "Si77": 0.07, "C95": 0.04}}, {"eV": 2.47, "spin": "both", "filling": 0.0, "share_on_the_near_atoms": 0.51, "largest_shares": {"Si77": 0.22, "Si118": 0.12, "Si108": 0.07, "C63": 0.04}}], "included_correction_for_periodic_images_eV": 0.3, "near_atoms_angstrom": {"C92": [0.35, -0.34, 0.16], "C122": [0.1, -0.09, 1.61], "C91": [-0.33, -1.51, -0.5], "C94": [1.5, 0.4, -0.5], "Si137": [-1.25, 1.21, 2.13], "Si79": [1.63, 0.49, -2.43], "Si76": [-0.43, -1.65, -2.45], "Si106": [-2.1, -2.12, 0.08], "Si112": [2.05, 2.2, 0.1], "Si116": [0.88, -2.95, 0.1], "Si110": [2.98, -0.77, 0.08], "Si139": [1.71, 0.51, 2.55], "Si77": [-1.37, 1.31, -2.48], "Si136": [-0.42, -1.72, 2.59], "Si118": [-3.13, 0.79, -0.07], "Si108": [-0.89, 3.15, -0.01], "C63": [0.37, 1.76, -3.02], "C61": [-1.75, -0.44, -3.05], "C133": [-3.01, 0.75, 1.75], "C99": [-3.42, -0.95, -0.63], "C95": [0.82, 3.46, -0.6], "C123": [-0.86, 3.01, 1.81], "C73": [-2.63, 2.53, -3.07], "C100": [-4.34, 2.04, -0.63], "C93": [-2.2, 4.27, -0.62]}}, "change of HSE06's formation energy in a cell of twice the area, eV": -0.03, "higher_forms_without_the_electronic_search": {"r²SCAN": [{"eV_higher": 0.5, "net_spin_moment_mu_B": 0, "new_bonds_angstrom": {"C91–C122": 1.53, "C92–C122": 1.54, "C94–C122": 1.53}, "broken_bonds_angstrom": {"C122–Si136": 3.6, "C122–Si137": 3.26, "C122–Si139": 3.55}}, {"eV_higher": 0.56, "net_spin_moment_mu_B": 0, "new_bonds_angstrom": {"C91–C92": 1.55, "C91–C94": 1.52, "C91–C122": 1.5}, "broken_bonds_angstrom": {"Si76–C91": 3.54, "C91–Si106": 3.54, "C91–Si116": 3.5}}]}}, {"charge": "+1", "formation_energy_eV": {"HSE06": 4.73, "HISS": 4.92, "r²SCAN": 5.12}, "in_HSE06": {"net_spin_moment_mu_B": 1, "atoms": [{"atom": "C122", "bonds_angstrom": {"C91": 1.529, "Si137": 1.9, "Si139": 1.935, "Si136": 1.954}, "bond_angles_degrees": [102.9, 105.0, 105.4, 110.8, 111.5, 119.7], "iao_charge": -0.74, "iao_charge_in_the_clean_stack": -1.08}, {"atom": "C91", "bonds_angstrom": {"C122": 1.529, "C94": 1.555, "C92": 1.556}, "bond_angles_degrees": [117.6, 118.4, 122.3], "iao_charge": -0.04, "iao_charge_in_the_clean_stack": -1.06}, {"atom": "C94", "bonds_angstrom": {"C91": 1.555, "Si110": 1.906, "Si79": 1.911, "Si112": 1.942}, "bond_angles_degrees": [99.3, 104.0, 106.0, 107.3, 118.5, 120.3], "iao_charge": -0.75, "iao_charge_in_the_clean_stack": -1.06}, {"atom": "C92", "bonds_angstrom": {"C91": 1.556, "Si116": 1.908, "Si76": 1.917, "Si106": 1.929}, "bond_angles_degrees": [99.0, 103.6, 105.7, 108.1, 119.2, 120.0], "iao_charge": -0.75, "iao_charge_in_the_clean_stack": -1.06}, {"atom": "Si76", "bonds_angstrom": {"C62": 1.863, "C61": 1.896, "C67": 1.899, "C92": 1.917}, "bond_angles_degrees": [107.0, 108.1, 108.4, 109.6, 110.7, 113.1], "iao_charge": 1.05, "iao_charge_in_the_clean_stack": 1.07}, {"atom": "Si77", "bonds_angstrom": {"C73": 1.856, "C61": 1.881, "C63": 1.883}, "bond_angles_degrees": [107.9, 111.2, 111.6], "iao_charge": 0.82, "iao_charge_in_the_clean_stack": 1.07}, {"atom": "Si106", "bonds_angstrom": {"C121": 1.885, "C99": 1.901, "C105": 1.909, "C92": 1.929}, "bond_angles_degrees": [105.2, 107.6, 108.9, 110.8, 111.8, 112.6], "iao_charge": 1.04, "iao_charge_in_the_clean_stack": 1.05}, {"atom": "Si116", "bonds_angstrom": {"C102": 1.879, "C96": 1.892, "C131": 1.895, "C92": 1.908}, "bond_angles_degrees": [105.9, 108.5, 109.0, 109.0, 111.2, 113.2], "iao_charge": 1.05, "iao_charge_in_the_clean_stack": 1.05}], "distances_across_the_defect_angstrom": {"C122–C91": 1.53, "C91–C94": 1.56, "C91–C92": 1.56, "C122–C94": 2.64, "C122–C92": 2.65, "C94–C92": 2.72}, "new_bonds_angstrom": {"Si76–C92": 1.92, "C91–C92": 1.56, "C91–C94": 1.56, "C91–C122": 1.53, "C92–Si106": 1.93, "C92–Si116": 1.91}, "broken_bonds_angstrom": {"Si76–C91": 3.0, "Si77–C92": 3.62, "C91–Si106": 3.02, "C91–Si116": 2.64, "C92–Si108": 4.77, "C92–Si118": 3.68}, "largest_move_of_a_host_atom_angstrom": {"within 5 Å": 2.99, "beyond": 0.11}, "hirshfeld_spins": {"C91": 0.46}, "hyperfine_couplings_MHz": [{"atom": "C91", "isotope": "C-13", "isotropic": 110.6, "principal_values": [47.7, 47.9, 236.4]}, {"atom": "Si110", "isotope": "Si-29", "isotropic": -69.0, "principal_values": [-78.2, -65.1, -63.8]}, {"atom": "Si116", "isotope": "Si-29", "isotropic": -67.0, "principal_values": [-76.1, -63.1, -61.7]}, {"atom": "C92", "isotope": "C-13", "isotropic": -21.8, "principal_values": [-25.3, -23.2, -16.8]}], "localised_orbitals": [{"eV": 1.09, "spin": "up", "filling": 1.0, "share_on_the_near_atoms": 0.77, "largest_shares": {"C91": 0.35, "C94": 0.07, "C92": 0.07, "C122": 0.05}}, {"eV": 2.34, "spin": "up", "filling": 0.0, "share_on_the_near_atoms": 0.52, "largest_shares": {"Si108": 0.24, "Si118": 0.15, "Si77": 0.07, "C95": 0.04}}, {"eV": 2.34, "spin": "down", "filling": 0.0, "share_on_the_near_atoms": 0.51, "largest_shares": {"Si108": 0.23, "Si118": 0.15, "Si77": 0.07, "C95": 0.04}}, {"eV": 2.82, "spin": "down", "filling": 0.0, "share_on_the_near_atoms": 0.51, "largest_shares": {"Si77": 0.19, "Si118": 0.12, "Si108": 0.07, "C133": 0.04}}], "included_correction_for_periodic_images_eV": 0.07, "near_atoms_angstrom": {"C91": [0.36, -0.34, 0.16], "C122": [0.08, -0.07, 1.63], "C92": [-0.33, -1.57, -0.51], "C94": [1.56, 0.4, -0.5], "Si137": [-1.24, 1.2, 2.13], "Si79": [1.64, 0.49, -2.41], "Si76": [-0.43, -1.66, -2.42], "Si106": [-2.09, -2.12, 0.07], "Si112": [2.05, 2.18, 0.08], "Si116": [0.86, -2.94, 0.08], "Si110": [2.97, -0.75, 0.06], "Si77": [-1.37, 1.3, -2.44], "Si139": [1.7, 0.49, 2.54], "Si136": [-0.41, -1.7, 2.59], "Si118": [-3.12, 0.79, -0.07], "Si108": [-0.89, 3.15, -0.01], "C63": [0.36, 1.76, -3.01], "C62": [1.25, -1.2, -3.08], "C61": [-1.74, -0.44, -3.05], "C102": [2.56, -2.47, -0.58], "C99": [-3.42, -0.95, -0.63], "C121": [-2.12, -2.18, 1.95], "C131": [0.85, -2.96, 1.98], "C67": [-0.88, -3.39, -3.06], "C105": [-2.56, -3.85, -0.58], "C96": [0.4, -4.65, -0.56], "C73": [-2.62, 2.52, -3.07]}}, "change of HSE06's formation energy in a cell of twice the area, eV": -0.03, "higher_forms_without_the_electronic_search": {"r²SCAN": [{"eV_higher": 0.38, "net_spin_moment_mu_B": 1, "new_bonds_angstrom": {"Si77–C122": 1.91, "C91–C92": 1.58, "C92–C94": 1.58, "C92–C122": 1.59, "Si108–C122": 1.96, "Si118–C122": 1.95}, "broken_bonds_angstrom": {"Si77–C92": 2.76, "C92–Si108": 3.05, "C92–Si118": 3.05, "C122–Si136": 4.43, "C122–Si137": 2.86, "C122–Si139": 4.38}}, {"eV_higher": 0.51, "net_spin_moment_mu_B": 1, "new_bonds_angstrom": {"C91–C94": 1.56, "C92–C94": 1.6, "C94–C122": 1.56}, "broken_bonds_angstrom": {"Si79–C94": 3.44, "C94–Si110": 3.45, "C94–Si112": 3.53}}, {"eV_higher": 0.55, "net_spin_moment_mu_B": 1, "new_bonds_angstrom": {"C91–C92": 1.6, "C91–C94": 1.56, "C91–C122": 1.56}, "broken_bonds_angstrom": {"Si76–C91": 3.46, "C91–Si106": 3.49, "C91–Si116": 3.45}}]}}, {"charge": "0", "formation_energy_eV": {"HSE06": 6.7, "HISS": 7.2, "r²SCAN": 6.69}, "in_HSE06": {"net_spin_moment_mu_B": 2, "atoms": [{"atom": "C122", "bonds_angstrom": {"C92": 1.528, "Si137": 1.905, "Si139": 1.932, "Si136": 1.949}, "bond_angles_degrees": [103.2, 105.5, 105.8, 111.0, 111.1, 118.9], "iao_charge": -0.74, "iao_charge_in_the_clean_stack": -1.08}, {"atom": "C91", "bonds_angstrom": {"C92": 1.558, "Si116": 1.907, "Si76": 1.92, "Si106": 1.934}, "bond_angles_degrees": [98.9, 102.9, 105.9, 108.0, 119.5, 120.4], "iao_charge": -0.76, "iao_charge_in_the_clean_stack": -1.06}, {"atom": "C94", "bonds_angstrom": {"C92": 1.553, "Si110": 1.903, "Si79": 1.906, "Si112": 1.952}, "bond_angles_degrees": [99.6, 104.1, 106.2, 107.4, 117.7, 120.6], "iao_charge": -0.75, "iao_charge_in_the_clean_stack": -1.06}, {"atom": "C92", "bonds_angstrom": {"C122": 1.528, "C94": 1.553, "C91": 1.558}, "bond_angles_degrees": [117.0, 118.6, 122.6], "iao_charge": -0.04, "iao_charge_in_the_clean_stack": -1.06}, {"atom": "Si108", "bonds_angstrom": {"C95": 1.851, "C123": 1.851, "C93": 1.861}, "bond_angles_degrees": [107.5, 110.4, 116.4], "iao_charge": 0.73, "iao_charge_in_the_clean_stack": 1.06}, {"atom": "Si77", "bonds_angstrom": {"C73": 1.884, "C61": 1.912, "C63": 1.956}, "bond_angles_degrees": [103.1, 105.3, 110.0], "iao_charge": 0.76, "iao_charge_in_the_clean_stack": 1.07}, {"atom": "Si118", "bonds_angstrom": {"C99": 1.862, "C100": 1.867, "C133": 1.883}, "bond_angles_degrees": [103.9, 104.8, 116.1], "iao_charge": 0.79, "iao_charge_in_the_clean_stack": 1.06}], "distances_across_the_defect_angstrom": {"C122–C92": 1.53, "C94–C92": 1.55, "C91–C92": 1.56, "C122–C94": 2.63, "C122–C91": 2.65, "C91–C94": 2.73}, "new_bonds_angstrom": {"C91–C92": 1.56, "C92–C94": 1.55, "C92–C122": 1.53}, "broken_bonds_angstrom": {"Si77–C92": 3.43, "C92–Si108": 3.67, "C92–Si118": 3.59}, "largest_move_of_a_host_atom_angstrom": {"within 5 Å": 2.42, "beyond": 0.13}, "hirshfeld_spins": {"C92": 0.46, "Si108": 0.32, "Si118": 0.13, "Si77": 0.1}, "hyperfine_couplings_MHz": [{"atom": "Si108", "isotope": "Si-29", "isotropic": -191.7, "principal_values": [-239.7, -168.2, -167.3]}, {"atom": "C92", "isotope": "C-13", "isotropic": 55.4, "principal_values": [23.8, 24.1, 118.3]}, {"atom": "Si118", "isotope": "Si-29", "isotropic": -76.1, "principal_values": [-91.3, -69.2, -67.8]}, {"atom": "Si137", "isotope": "Si-29", "isotropic": -37.1, "principal_values": [-43.2, -35.0, -33.0]}], "localised_orbitals": [{"eV": 1.41, "spin": "up", "filling": 1.0, "share_on_the_near_atoms": 0.77, "largest_shares": {"C92": 0.34, "C94": 0.07, "C91": 0.06, "C122": 0.06}}, {"eV": 1.59, "spin": "up", "filling": 1.0, "share_on_the_near_atoms": 0.56, "largest_shares": {"Si108": 0.27, "Si118": 0.11, "Si77": 0.09, "C95": 0.05}}, {"eV": 2.9, "spin": "down", "filling": 0.0, "share_on_the_near_atoms": 0.51, "largest_shares": {"Si108": 0.22, "Si118": 0.11, "Si77": 0.08, "C95": 0.04}}, {"eV": 3.33, "spin": "down", "filling": 0.0, "share_on_the_near_atoms": 0.65, "largest_shares": {"C92": 0.26, "Si116": 0.04, "C91": 0.04}}], "included_correction_for_periodic_images_eV": 0.0, "near_atoms_angstrom": {"C92": [0.35, -0.33, 0.15], "C122": [0.09, -0.06, 1.63], "C91": [-0.34, -1.56, -0.51], "C94": [1.56, 0.4, -0.5], "Si137": [-1.23, 1.23, 2.1], "Si79": [1.62, 0.5, -2.4], "Si76": [-0.45, -1.66, -2.43], "Si106": [-2.1, -2.12, 0.05], "Si77": [-1.46, 1.26, -2.29], "Si112": [2.05, 2.2, 0.08], "Si116": [0.86, -2.93, 0.08], "Si110": [2.97, -0.74, 0.06], "Si139": [1.7, 0.5, 2.53], "Si136": [-0.41, -1.69, 2.57], "Si118": [-3.05, 0.77, -0.2], "Si108": [-0.86, 3.13, -0.02], "C63": [0.31, 1.74, -2.97], "C133": [-2.98, 0.77, 1.68], "C61": [-1.76, -0.47, -3.06], "C123": [-0.84, 3.04, 1.83], "C99": [-3.46, -0.99, -0.63], "C95": [0.86, 3.51, -0.58], "C73": [-2.63, 2.52, -3.05], "C100": [-4.34, 2.04, -0.63], "C93": [-2.19, 4.29, -0.61]}}, "change of HSE06's formation energy in a cell of twice the area, eV": 0.0, "higher_forms_without_the_electronic_search": {"HSE06": [{"eV_higher": 0.13, "net_spin_moment_mu_B": 0, "new_bonds_angstrom": {"Si77–C122": 1.86, "C91–C92": 1.67, "C92–C94": 1.67, "C92–C122": 1.59, "Si108–C122": 1.95, "Si118–C122": 1.94}, "broken_bonds_angstrom": {"Si77–C92": 2.9, "C92–Si108": 2.93, "C92–Si118": 2.93, "C122–Si136": 4.55, "C122–Si137": 2.63, "C122–Si139": 4.5}}], "r²SCAN": [{"eV_higher": 0.18, "net_spin_moment_mu_B": 0, "new_bonds_angstrom": {"Si77–C122": 1.86, "C91–C92": 1.68, "C92–C94": 1.67, "C92–C122": 1.6, "Si108–C122": 1.95, "Si118–C122": 1.94}, "broken_bonds_angstrom": {"Si77–C92": 2.89, "C92–Si108": 2.94, "C92–Si118": 2.94, "C122–Si136": 4.56, "C122–Si137": 2.68, "C122–Si139": 4.51}}, {"eV_higher": 0.29, "net_spin_moment_mu_B": 2, "new_bonds_angstrom": {"C92–Si137": 2.02, "C122–C152": 1.62}}, {"eV_higher": 0.45, "net_spin_moment_mu_B": 0, "new_bonds_angstrom": {"Si77–Si118": 2.58, "C91–C92": 1.56, "C92–C94": 1.53, "C92–C122": 1.53}, "broken_bonds_angstrom": {"Si77–C92": 3.41, "C92–Si108": 3.59, "C92–Si118": 3.56}}, {"eV_higher": 0.61, "net_spin_moment_mu_B": 2, "new_bonds_angstrom": {"Si77–C122": 1.9, "C91–C92": 1.58, "C92–C94": 1.59, "C92–C122": 1.59, "Si108–C122": 1.96, "Si118–C122": 1.94}, "broken_bonds_angstrom": {"Si77–C92": 2.74, "C92–Si108": 3.06, "C92–Si118": 3.03, "C122–Si136": 4.46, "C122–Si137": 2.86, "C122–Si139": 4.25}}, {"eV_higher": 0.8, "net_spin_moment_mu_B": 0, "new_bonds_angstrom": {"C92–Si137": 2.0, "C122–C152": 1.62}}, {"eV_higher": 1.01, "net_spin_moment_mu_B": 0, "new_bonds_angstrom": {"C91–C94": 1.55, "C92–C94": 1.59, "C94–C122": 1.58}, "broken_bonds_angstrom": {"Si79–C94": 3.25, "C94–Si110": 3.29, "C94–Si112": 3.47}}]}}, {"charge": "−1", "formation_energy_eV": {"HSE06": 8.79, "HISS": 9.44, "r²SCAN": 8.21}, "in_HSE06": {"net_spin_moment_mu_B": 1, "atoms": [{"atom": "C122", "bonds_angstrom": {"C152": 1.598, "Si137": 1.798, "Si139": 1.898, "Si136": 1.899}, "bond_angles_degrees": [83.5, 106.7, 107.1, 108.6, 122.0, 122.8], "iao_charge": -0.79, "iao_charge_in_the_clean_stack": -1.08}, {"atom": "C91", "bonds_angstrom": {"Si116": 1.796, "Si106": 1.804, "Si76": 1.807}, "bond_angles_degrees": [110.6, 111.8, 112.6], "iao_charge": -1.14, "iao_charge_in_the_clean_stack": -1.06}, {"atom": "C94", "bonds_angstrom": {"Si110": 1.828, "Si79": 1.836, "Si112": 1.838}, "bond_angles_degrees": [114.0, 114.3, 115.6], "iao_charge": -0.88, "iao_charge_in_the_clean_stack": -1.06}, {"atom": "C92", "bonds_angstrom": {"Si108": 1.859, "Si118": 1.865, "Si77": 1.891, "Si137": 1.959}, "bond_angles_degrees": [81.2, 81.3, 104.0, 106.1, 121.9, 165.8], "iao_charge": -1.12, "iao_charge_in_the_clean_stack": -1.06}], "distances_across_the_defect_angstrom": {"C91–C94": 3.25, "C91–C92": 3.32, "C94–C92": 3.39, "C122–C92": 3.42, "C122–C91": 3.62, "C122–C94": 3.71}, "new_bonds_angstrom": {"C92–Si137": 1.96, "C122–C152": 1.6}, "largest_move_of_a_host_atom_angstrom": {"within 5 Å": 0.77, "beyond": 0.39}, "hirshfeld_spins": {"C94": 0.52, "C91": 0.1}, "hyperfine_couplings_MHz": [{"atom": "C94", "isotope": "C-13", "isotropic": 124.9, "principal_values": [67.4, 67.5, 239.6]}, {"atom": "C91", "isotope": "C-13", "isotropic": 63.3, "principal_values": [51.8, 52.2, 85.8]}, {"atom": "Si110", "isotope": "Si-29", "isotropic": 30.4, "principal_values": [29.4, 29.8, 32.0]}, {"atom": "C98", "isotope": "C-13", "isotropic": 24.5, "principal_values": [20.7, 20.9, 31.9]}], "localised_orbitals": [{"eV": 0.27, "spin": "down", "filling": 1.0, "share_on_the_near_atoms": 0.41, "largest_shares": {"C92": 0.17, "C152": 0.11, "C122": 0.08, "C91": 0.03}}, {"eV": 0.43, "spin": "up", "filling": 1.0, "share_on_the_near_atoms": 0.54, "largest_shares": {"C92": 0.2, "C94": 0.15, "C122": 0.04, "C152": 0.04}}, {"eV": 1.13, "spin": "up", "filling": 1.0, "share_on_the_near_atoms": 0.71, "largest_shares": {"C91": 0.48}}, {"eV": 1.28, "spin": "down", "filling": 1.0, "share_on_the_near_atoms": 0.72, "largest_shares": {"C91": 0.43, "C94": 0.07}}, {"eV": 2.67, "spin": "down", "filling": 0.0, "share_on_the_near_atoms": 0.74, "largest_shares": {"C94": 0.47, "C91": 0.09}}], "included_correction_for_periodic_images_eV": 0.08, "near_atoms_angstrom": {"C91": [-0.47, -1.73, -0.59], "C94": [1.82, 0.58, -0.61], "C92": [-1.46, 1.43, -0.45], "Si137": [-1.29, 1.24, 1.49], "C122": [-0.2, 0.19, 2.47], "Si76": [-0.47, -1.67, -2.39], "Si116": [0.77, -2.86, 0.07], "Si77": [-1.32, 1.27, -2.33], "Si106": [-2.12, -2.11, 0.04], "Si79": [1.65, 0.53, -2.44], "Si110": [2.91, -0.71, 0.07], "Si112": [2.05, 2.27, 0.07], "Si139": [1.65, 0.55, 2.64], "Si136": [-0.48, -1.68, 2.67], "Si118": [-3.18, 0.81, -0.08], "Si108": [-0.93, 3.17, -0.05], "C63": [0.37, 1.78, -3.04], "C152": [-0.93, 0.9, 3.7]}}, "change of HSE06's formation energy in a cell of twice the area, eV": 0.0, "higher_forms_without_the_electronic_search": {"r²SCAN": [{"eV_higher": 0.34, "net_spin_moment_mu_B": 1}, {"eV_higher": 0.65, "net_spin_moment_mu_B": 1, "new_bonds_angstrom": {"Si76–C92": 1.92, "Si77–Si108": 2.64, "Si77–Si118": 2.54, "C91–C92": 1.56, "C91–C94": 1.56, "C91–C122": 1.54, "C92–Si106": 1.94, "C92–Si116": 1.91}, "broken_bonds_angstrom": {"Si76–C91": 3.01, "Si77–C92": 3.48, "C91–Si106": 3.05, "C91–Si116": 2.66, "C92–Si108": 4.67, "C92–Si118": 3.58}}]}}, {"charge": "−2", "formation_energy_eV": {"HSE06": 11.09, "HISS": 12.17, "r²SCAN": 10.17}, "in_HSE06": {"net_spin_moment_mu_B": 0, "atoms": [{"atom": "C122", "bonds_angstrom": {"C152": 1.591, "Si137": 1.798, "Si136": 1.898, "Si139": 1.899}, "bond_angles_degrees": [85.2, 107.1, 107.9, 108.6, 121.0, 122.1], "iao_charge": -0.79, "iao_charge_in_the_clean_stack": -1.08}, {"atom": "C91", "bonds_angstrom": {"Si106": 1.775, "Si116": 1.785, "Si76": 1.793}, "bond_angles_degrees": [111.7, 112.1, 113.2], "iao_charge": -1.19, "iao_charge_in_the_clean_stack": -1.06}, {"atom": "C94", "bonds_angstrom": {"Si112": 1.778, "Si110": 1.784, "Si79": 1.793}, "bond_angles_degrees": [111.0, 112.0, 114.1], "iao_charge": -1.19, "iao_charge_in_the_clean_stack": -1.06}, {"atom": "C92", "bonds_angstrom": {"Si118": 1.859, "Si108": 1.862, "Si77": 1.884, "Si137": 1.935}, "bond_angles_degrees": [81.6, 81.8, 104.8, 105.8, 122.8, 164.2], "iao_charge": -1.11, "iao_charge_in_the_clean_stack": -1.06}, {"atom": "Si137", "bonds_angstrom": {"C122": 1.798, "C133": 1.889, "C123": 1.904, "C92": 1.935}, "bond_angles_degrees": [95.3, 95.9, 108.5, 109.3, 114.0, 133.2], "iao_charge": 1.16, "iao_charge_in_the_clean_stack": 1.1}, {"atom": "C152", "bonds_angstrom": {"C122": 1.591, "Si168": 1.852, "Si166": 1.857, "Si178": 2.094}, "bond_angles_degrees": [83.0, 83.7, 93.0, 112.2, 112.5, 156.1], "iao_charge": -0.76, "iao_charge_in_the_clean_stack": -1.12}], "distances_across_the_defect_angstrom": {"C91–C94": 3.24, "C94–C92": 3.33, "C91–C92": 3.34, "C122–C92": 3.43, "C122–C94": 3.63, "C122–C91": 3.64}, "new_bonds_angstrom": {"C92–Si137": 1.94, "C122–C152": 1.59}, "broken_bonds_angstrom": {"Si137–C152": 2.3}, "largest_move_of_a_host_atom_angstrom": {"within 5 Å": 0.8, "beyond": 0.4}, "localised_orbitals": [{"eV": 0.59, "spin": "both", "filling": 1.0, "share_on_the_near_atoms": 0.41, "largest_shares": {"C92": 0.15, "C152": 0.08, "C122": 0.07, "C94": 0.04}}, {"eV": 1.48, "spin": "both", "filling": 1.0, "share_on_the_near_atoms": 0.7, "largest_shares": {"C91": 0.23, "C94": 0.23, "C92": 0.08}}, {"eV": 2.09, "spin": "both", "filling": 1.0, "share_on_the_near_atoms": 0.74, "largest_shares": {"C94": 0.29, "C91": 0.28}}], "included_correction_for_periodic_images_eV": 0.3, "near_atoms_angstrom": {"C91": [-0.5, -1.76, -0.58], "C94": [1.74, 0.58, -0.56], "C92": [-1.48, 1.43, -0.46], "Si137": [-1.28, 1.22, 1.46], "C122": [-0.21, 0.2, 2.48], "Si79": [1.65, 0.54, -2.35], "Si76": [-0.47, -1.67, -2.37], "Si116": [0.76, -2.85, 0.06], "Si110": [2.88, -0.65, 0.05], "Si77": [-1.31, 1.26, -2.33], "Si106": [-2.13, -2.13, 0.03], "Si112": [2.05, 2.22, 0.05], "Si139": [1.65, 0.55, 2.62], "Si136": [-0.48, -1.67, 2.66], "Si118": [-3.18, 0.8, -0.08], "Si108": [-0.92, 3.16, -0.05], "C63": [0.38, 1.78, -3.03], "C133": [-3.08, 0.75, 1.77], "C123": [-0.88, 3.05, 1.81], "C152": [-0.94, 0.9, 3.7], "Si168": [0.27, 1.6, 4.92], "Si166": [-1.61, -0.33, 4.93], "Si178": [-2.29, 2.19, 4.65]}}, "change of HSE06's formation energy in a cell of twice the area, eV": 0.05, "higher_forms_without_the_electronic_search": {"HSE06": [{"eV_higher": 0.62, "net_spin_moment_mu_B": 2}], "r²SCAN": [{"eV_higher": 0.27, "net_spin_moment_mu_B": 2}, {"eV_higher": 0.71, "net_spin_moment_mu_B": 0}]}}, {"charge": "−3", "formation_energy_eV": {"HSE06": 14.55, "HISS": 15.93, "r²SCAN": 12.9}, "in_HSE06": {"net_spin_moment_mu_B": 1, "atoms": [{"atom": "C122", "bonds_angstrom": {"Si139": 1.824, "Si136": 1.825, "Si137": 1.829}, "bond_angles_degrees": [114.6, 115.2, 115.5], "iao_charge": -0.85, "iao_charge_in_the_clean_stack": -1.08}, {"atom": "C91", "bonds_angstrom": {"Si106": 1.776, "Si116": 1.781, "Si76": 1.788}, "bond_angles_degrees": [112.1, 113.3, 114.1], "iao_charge": -1.16, "iao_charge_in_the_clean_stack": -1.06}, {"atom": "C94", "bonds_angstrom": {"Si112": 1.779, "Si110": 1.78, "Si79": 1.788}, "bond_angles_degrees": [112.1, 112.3, 115.0], "iao_charge": -1.17, "iao_charge_in_the_clean_stack": -1.06}, {"atom": "C92", "bonds_angstrom": {"Si118": 1.793, "Si108": 1.795, "Si77": 1.799}, "bond_angles_degrees": [109.2, 110.1, 118.5], "iao_charge": -1.18, "iao_charge_in_the_clean_stack": -1.06}], "distances_across_the_defect_angstrom": {"C122–C94": 3.17, "C122–C91": 3.17, "C122–C92": 3.28, "C91–C94": 3.29, "C94–C92": 3.34, "C91–C92": 3.34}, "largest_move_of_a_host_atom_angstrom": {"within 5 Å": 0.2, "beyond": 0.11}, "hirshfeld_spins": {"C122": 0.53}, "hyperfine_couplings_MHz": [{"atom": "C122", "isotope": "C-13", "isotropic": 133.4, "principal_values": [72.8, 73.2, 254.2]}, {"atom": "C152", "isotope": "C-13", "isotropic": 52.6, "principal_values": [46.5, 46.8, 64.4]}, {"atom": "C91", "isotope": "C-13", "isotropic": 25.0, "principal_values": [19.3, 19.5, 36.1]}, {"atom": "C94", "isotope": "C-13", "isotropic": 21.3, "principal_values": [16.1, 16.2, 31.6]}], "localised_orbitals": [{"eV": 2.38, "spin": "up", "filling": 1.0, "share_on_the_near_atoms": 0.76, "largest_shares": {"C91": 0.22, "C94": 0.18, "C92": 0.17}}, {"eV": 2.42, "spin": "down", "filling": 1.0, "share_on_the_near_atoms": 0.74, "largest_shares": {"C92": 0.34, "C91": 0.11, "C94": 0.1}}, {"eV": 2.5, "spin": "up", "filling": 1.0, "share_on_the_near_atoms": 0.72, "largest_shares": {"C94": 0.25, "C91": 0.21, "C92": 0.1}}, {"eV": 2.64, "spin": "down", "filling": 1.0, "share_on_the_near_atoms": 0.74, "largest_shares": {"C94": 0.28, "C91": 0.27}}, {"eV": 4.01, "spin": "down", "filling": 0.0, "share_on_the_near_atoms": 0.68, "largest_shares": {"C122": 0.43}}], "included_correction_for_periodic_images_eV": 0.69, "near_atoms_angstrom": {"C91": [-0.48, -1.81, -0.59], "C94": [1.8, 0.56, -0.58], "C122": [0.04, -0.05, 1.98], "C92": [-1.43, 1.39, -0.57], "Si137": [-1.27, 1.22, 2.06], "Si79": [1.67, 0.52, -2.36], "Si76": [-0.45, -1.68, -2.38], "Si77": [-1.3, 1.26, -2.36], "Si116": [0.79, -2.89, 0.05], "Si110": [2.92, -0.68, 0.04], "Si106": [-2.1, -2.15, 0.03], "Si112": [2.08, 2.2, 0.04], "Si139": [1.69, 0.51, 2.53], "Si136": [-0.43, -1.71, 2.57], "Si118": [-3.04, 0.8, -0.05], "Si108": [-0.91, 3.02, -0.03], "C63": [0.4, 1.76, -3.05]}}, "change of HSE06's formation energy in a cell of twice the area, eV": 0.01}], "to_add_to_HSE06's_formation_energies_eV": {"with Si from 4H-SiC that is in equilibrium with the element C": -0.55}, "HSE06's levels beyond that range, without the electronic search, eV": {"−3/−4": 3.52}, "charges_tried_and_not_held": {"r²SCAN": {"+4": "a hole lay in the stack's own filled states, wholly or in part", "+3": "a hole lay in the stack's own filled states, wholly or in part"}}, "agreement_of_the_functionals": {"formation_energies_of_one_sign": "6 of 6"}, "run_times": ["r²SCAN relaxation in our DFT code, 8 runs (282 to 283 atoms): 42 to 229 s each on 16 vCPUs (AMD EPYC, Intel Xeon).", "search of the defect's forms with the learned potential PET-MAD, 2 runs (282 atoms): 500 to 644 s each on 16 vCPUs (Intel Xeon).", "r²SCAN single point with a search for lower states in our DFT code (283 atoms): 96 s on 16 vCPUs (AMD EPYC).", "r²SCAN rough single points on the proposed forms in our DFT code, 7 runs (282 atoms): 62 to 177 s each on 16 vCPUs (AMD EPYC 9755, Intel Xeon 6975P-C).", "r²SCAN relaxation in our DFT code, 48 runs (282 to 283 atoms): 10 to 26 s each on one H100.", "relaxations with a learned potential, and not DFT, 14 runs (282 atoms): 5 to 15 s each on one shared H100.", "r²SCAN single point with a search for lower states in our DFT code, 7 runs (282 atoms): 11 to 21 s each on one H100.", "HSE06 relaxation in our DFT code (283 atoms): 272 s on 16 vCPUs (AMD EPYC).", "HSE06 single point with a search for lower states in our DFT code, 16 runs (282 to 283 atoms): 31 to 119 s each on one H100.", "HSE06 relaxation in our DFT code, 18 runs (282 to 565 atoms): 14 to 73 s each on one H100.", "HISS single point with a search for lower states in our DFT code, 6 runs (282 atoms): 47 to 75 s each on one H100.", "HISS single point with a search for lower states in our DFT code (283 atoms): 56 s on one H200.", "TASK single point with a search for lower states in our DFT code, 6 runs (282 atoms): 11 to 22 s each on one H100.", "TASK single point with a search for lower states in our DFT code (283 atoms): 86 s on 16 vCPUs (AMD EPYC).", "HSE06 relaxation in our DFT code (566 atoms): 36 s on one H200."]}